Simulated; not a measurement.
{"formula": "Ag3Zn3Al", "space_group": "P6_3/m", "property": "electric field gradients and quadrupole couplings", "method": {"name": "r²SCAN", "program": "dft", "known_error": "In our tests on 74 crystals, 83 quadrupole couplings of various elements lay typically 10% from the measured ones, and within 25% four times in five, though small ones can be far off."}, "notes": ["The gradients are for atoms at rest. Vzz is the tensor's principal value of largest size. A coupling is the size of eQVzz/h, for the isotope's tabulated quadrupole moment Q (Stone, IAEA, INDC(NDS)-0833, 2021)."], "caution": "Some of these results are doubtful; see the notes after them.", "structure": {"cell": {"a": 7.486, "c": 4.477}, "sites": [["Ag", "6h", 0.4635, 0.0945, 0.25], ["Zn", "6h", 0.0476, 0.8156, 0.25], ["Al", "2c", "1/3", "2/3", 0.25]], "relaxed_in": "r²SCAN", "starting_structure": "a calculated one from the Alexandria database"}, "values": {"sites": {"Ag": {"Vzz_1e21_V_per_m2": null}, "Zn": {"Vzz_1e21_V_per_m2": 0.72, "asymmetry": 0.77, "isotope": "67Zn", "quadrupole_coupling_size_MHz": 2.14, "highest_NQR_line_MHz": 0.588}, "Al": {"Vzz_1e21_V_per_m2": -0.7, "asymmetry": 0.0, "Vzz_axis": "along c", "isotope": "27Al", "quadrupole_coupling_size_MHz": 2.48, "highest_NQR_line_MHz": 0.745}}}, "ground_state": {"method": "r²SCAN", "program": "dft", "energy_above_hull_meV_per_atom": 14, "magnetic_order": "none"}, "notes_on_the_results": {"notes": ["In 10²¹ V/m², Vzz comes out as +0.84 (asymmetry 0.28) at Ag. That isn't given as a value, since it changes much with the k-points.", "At Al, a coarser mesh of k-points changes the gradient by 13%.", "By Löwdin's projections, Al's p orbital along the axis of Vzz holds 1.03 electrons, and the two across it 1.04 each on average. These counts move charge from anions to cations, so they compare only between sites with like neighbours, and to about 0.03 electron. In our tests an imbalance of under 0.2 electron followed the gradient poorly.", "At Zn, a coarser mesh of k-points may change the gradient by up to a quarter, or by 0.04 × 10²¹ V/m² where it is small."]}, "run_times": {"this_property": ["r²SCAN single point with electric field gradients, 2 runs (14 atoms): 9 s (539 k-points) and 13 s (1,050 k-points) on 16 vCPUs (AMD EPYC).", "r²SCAN single point (14 atoms, 539 k-points): 13 s on 16 vCPUs (AMD EPYC).", "Together these used 9.3 vCPU-minutes."]}}